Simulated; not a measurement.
{"formula": "Na3CrPu2Te6", "space_group": "C2/m", "property": "electric field gradients and quadrupole couplings", "method": {"name": "r²SCAN+rVV10", "program": "dft", "known_error": "In our tests on 74 crystals, none a known magnet or with a U, 83 quadrupole couplings lay typically 10% from the measured ones, but small ones can be far off, and in four salts with nearly degenerate d orbitals Fe's Mössbauer splittings were mostly 1.6 to 3 times too large."}, "notes": ["The gradients are for atoms at rest. Vzz is the tensor's principal value of largest size. A coupling is the size of eQVzz/h, for the isotope's tabulated quadrupole moment Q (Stone, IAEA, INDC(NDS)-0833, 2021). A site's number counts its element's sites in the structure's order.", "Spin–orbit coupling is left out, which can move the gradients at and beside Pu and Te. In our tests it moved some heavy elements' by next to nothing, and Bi's in Bi₂Se₃ by over half.", "The gradients are those of the magnetic state, whose order, uneven filling of the orbitals or slight distortion can give a site a gradient or an asymmetry that the structure's symmetry forbids. Where it makes a site's atoms differ, the largest is given. An NQR line leaves out the hyperfine field of that order, which would split it.", "The remaining notes are on the crystal's structure and ground state.", "A partly filled 5f shell has several states in r²SCAN, and a calculation can end in one that is up to 0.1 eV per atom above the lowest, with another gap and another ranking of the magnetic orders. In our tests, r²SCAN's volumes for metals with moments on plutonium ran from 6% too small to 10% too large.", "The ground state's moments on plutonium are the spins alone, without the orbital moments that spin–orbit coupling brings. The real moments on plutonium, and their order, may be quite different, and in many such metals they vanish.", "r²SCAN+rVV10 can choose the wrong magnetic order, or give one to a crystal that really has none."], "caution": "The crystal's structure or ground state is in some doubt; see the notes after the results.", "values": {"sites": {"Na1": {"Vzz_1e21_V_per_m2": 0.65, "asymmetry": 0.4, "Vzz_axis": "towards a neighbouring Te", "isotope": "23Na", "quadrupole_coupling_size_MHz": 1.63, "highest_NQR_line_MHz": 0.837}, "Na2": {"Vzz_1e21_V_per_m2": -0.37, "asymmetry": 0.02, "Vzz_axis": "towards a neighbouring Te", "isotope": "23Na", "quadrupole_coupling_size_MHz": 0.929, "highest_NQR_line_MHz": 0.465}, "Cr": {"Vzz_1e21_V_per_m2": -0.4, "asymmetry": 0.54, "isotope": "53Cr", "quadrupole_coupling_size_MHz": 1.45, "highest_NQR_line_MHz": 0.758}, "Pu": {"Vzz_1e21_V_per_m2": null}, "Te1": {"Vzz_1e21_V_per_m2": 20.3, "asymmetry": 0.19}, "Te2": {"Vzz_1e21_V_per_m2": 18.2, "asymmetry": 0.08}}}, "structure": {"cell": {"a": 7.519, "b": 13.228, "c": 7.763, "beta": 109.35}, "sites": [["Na", "2a", 0, 0, 0], ["Na", "4g", 0, 0.3252, 0], ["Cr", "2d", 0, 0.5, 0.5], ["Pu", "4h", 0, 0.1647, 0.5], ["Te", "4i", 0.2721, 0, 0.7299], ["Te", "8j", 0.2274, 0.3475, 0.7263]], "relaxed_in": "r²SCAN+rVV10", "starting_structure": "a calculated one from the Alexandria database"}, "ground_state": {"method": "r²SCAN+rVV10", "program": "dft", "energy_above_hull_meV_per_atom": 41, "magnetic_order": "ferromagnetic", "kind_of_order_is_decided_in_this_method": false}, "notes_on_the_results": {"notes": ["In 10²¹ V/m², Vzz comes out as +12.3 (asymmetry 0.17) at Pu. That isn't given as a value, since the f shell may be partly filled, and this calculation can't be relied on for which of its orbitals are filled.", "The remaining notes are on the crystal's structure and ground state.", "The magnetic order is undecided, since the lowest states are too close to rank with confidence.", "Calculated moments can open a gap as narrow as this crystal's in one that is really a metal, as r²SCAN's do in TaSe₂, though a real gap may also be wider."]}, "run_times": {"this_property": ["r²SCAN+rVV10 single point with electric field gradients, 2 runs (12 atoms, spin-polarised): 2.9 min (294 k-points) and 3.3 min (525 k-points) on 16 vCPUs (Intel Xeon)."]}}